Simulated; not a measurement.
{"material": "amorphous Ti₄₈Ta₂₅Hf₇Te₂₀ oxide", "nominal_atomic_percent": {"Hf": 2.24, "O": 68.0, "Ta": 8.0, "Te": 6.4, "Ti": 15.36}, "how_its_cells_were_made": "The learned potential PET-MAD-S 1.6 cooled 6 melts of about 100 atoms (starting temperature 4000 to 4300 K) at 87 to 94 K/ps, with its pressure corrected to DFT's, to 45% of their starting temperature, and then to 300 K in a few ps. VASP, in r²SCAN+rVV10 without spin, then relaxed each glass's atoms and volume at 0 K. Springs kept the hot anions from pairing. So fast a quench leaves more disorder than a real glass has, and the composition may really crystallise or unmix.", "cell": "Number 2 of 6. One cell's values scatter about the glass's.", "atoms_in_the_cell": {"Hf": 2, "O": 68, "Ta": 8, "Te": 7, "Ti": 15}, "structure": {"method": "A learned potential's quench, last relaxed in r²SCAN+rVV10 by our DFT code.", "cubic_cell_side_angstrom": 10.938, "positions_angstrom": {"Hf": [[1.59, 3.56, 1.11], [7.15, 0.63, 10.31]], "O": [[3.04, 9.47, 9.83], [4.88, 2.51, 6.67], [2.07, 6.98, 0.58], [6.09, 8.41, 4.09], [0.26, 9.97, 7.53], [3.66, 1.62, 3.8], [5.67, 4.5, 7.87], [8.99, 0.85, 10.79], [1.44, 5.91, 9.0], [4.64, 10.82, 5.64], [9.87, 7.0, 0.84], [5.46, 4.29, 10.53], [5.56, 6.05, 5.88], [1.33, 5.47, 6.15], [0.92, 0.51, 2.44], [0.58, 0.67, 5.26], [7.39, 5.93, 10.81], [1.06, 6.62, 3.67], [0.53, 2.05, 0.31], [0.22, 8.24, 9.95], [0.76, 3.42, 9.08], [4.98, 10.29, 2.27], [4.15, 6.42, 8.38], [0.82, 0.01, 9.88], [1.23, 3.06, 3.07], [3.05, 4.35, 7.39], [7.14, 6.7, 8.45], [1.84, 3.05, 5.36], [6.35, 2.09, 9.09], [8.25, 4.81, 2.21], [8.33, 8.23, 7.07], [8.16, 4.25, 8.32], [5.92, 5.87, 3.2], [1.23, 1.62, 7.52], [7.79, 8.04, 1.97], [3.24, 1.84, 9.5], [2.58, 4.94, 2.43], [6.17, 1.57, 3.26], [7.87, 3.39, 4.21], [2.4, 8.15, 7.87], [7.89, 10.53, 3.61], [9.04, 3.48, 10.66], [9.79, 5.72, 9.42], [5.63, 1.53, 0.52], [1.14, 8.65, 5.5], [8.43, 5.49, 6.01], [9.42, 2.04, 5.47], [9.56, 1.78, 8.23], [5.07, 7.39, 10.38], [3.44, 5.42, 4.83], [0.15, 4.93, 0.67], [3.76, 8.2, 5.5], [2.97, 4.25, 10.81], [9.85, 8.38, 4.51], [3.71, 7.4, 2.81], [6.93, 1.15, 5.61], [10.39, 4.02, 7.02], [9.13, 10.47, 6.32], [5.39, 9.01, 7.92], [9.96, 9.74, 1.34], [7.11, 10.07, 0.74], [2.51, 10.32, 4.1], [10.43, 7.19, 7.25], [5.39, 3.63, 4.62], [9.3, 1.54, 2.55], [7.48, 10.39, 8.71], [3.39, 2.25, 1.31], [10.56, 4.59, 4.28]], "Ta": [[1.57, 4.82, 4.26], [1.71, 1.32, 3.94], [6.72, 9.51, 2.67], [8.82, 6.23, 7.7], [10.29, 0.76, 1.24], [5.82, 5.84, 9.49], [4.84, 7.01, 4.43], [8.95, 5.18, 0.54]], "Te": [[6.53, 4.1, 2.97], [3.59, 6.2, 1.36], [0.61, 8.43, 3.67], [7.02, 9.67, 7.04], [6.78, 2.99, 7.52], [2.94, 9.85, 5.88], [8.77, 8.57, 0.42]], "Ti": [[9.79, 3.44, 8.95], [9.37, 4.01, 5.39], [1.45, 1.64, 9.39], [10.39, 0.78, 6.8], [8.13, 1.41, 4.24], [4.57, 4.49, 6.11], [10.19, 8.78, 6.38], [2.37, 6.28, 7.57], [0.53, 6.49, 10.49], [1.36, 3.59, 7.11], [4.75, 1.13, 2.15], [5.17, 1.55, 5.09], [4.12, 8.29, 8.99], [4.25, 2.84, 10.65], [1.3, 9.37, 9.09]]}}, "density": {"method": "The volume that VASP's r²SCAN+rVV10 gave after the learned potential's quench.", "known_error": "It was 4% from the measured density (root mean square) in 45 oxide glasses and dense films.", "g_per_cm3": 5.71}, "thermal_conductivity": {"method": "Calculated by the harmonic theory of Allen and Feldman, in r²SCAN+rVV10 without spin, by our plane-wave PAW DFT code. That relaxed the cell's atoms again at its volume, to 0.003 eV/Å, and found its force constants by perturbation theory, at 500 eV and Γ. They were interpolated to 4×4×4 wavevectors, with the long-ranged forces of the Born charges. A mode's diffusivity sums its couplings to the others by the heat flux, and we gave that sum's delta function a Gaussian's standard deviation of 1.1 meV, which is four spacings of the lower half of the modes. The modes have Bose–Einstein statistics, and the structure is frozen at every temperature. Anharmonicity, the long free paths of sound waves, any electrons' heat and a film's interfaces are left out.", "known_error": "It usually reads low, and it failed its check on films. For about 55 bulk oxide glasses at room temperature, it gave a median 0.8 of the measured value, and 0.65 to 1.1 for eight in ten. About a quarter of those were measured as diffusivities, which we multiplied by our own heat capacities. For 19 oxide and nitride films the median was 0.8 too, but that range was 0.5 to 1.6, and it predicted the changes between one laboratory's films no better than assuming none. In–Zn and In–Ga–Zn oxides read 0.45 to 0.75, and no oxide of Hf or Zr could be checked. Other temperatures are nearly unchecked, and the cold values can be much lower still, as Si₃N₄'s was at 100 K.", "at_300_k_w_per_m_k": 0.737, "along_x_y_and_z_at_300_k_w_per_m_k": [0.743, 0.772, 0.696], "by_temperature_w_per_m_k": {"100 K": 0.353, "150 K": 0.494, "200 K": 0.601, "250 K": 0.679, "300 K": 0.737, "400 K": 0.812, "500 K": 0.855, "600 K": 0.882}}, "dielectric_response": {"method": "Perturbation theory in r²SCAN+rVV10 by our DFT code, on a shifted 2×2×2 mesh, with the ions' part from the harmonic modes at Γ. One soft mode can dominate that part in a cell.", "known_error": "These weren't themselves checked against measurements. In 356 oxide cells both constants were a median 2% above those of a method in VASP, whose static constant erred by about 25% against measured oxides. That one was 1.6 to 1.8 times too high for five of nine films with much La or Zr, and only 0.4 to 0.6 of the four highest measured constants, those of Nb₂O₅, SrTa₂O₆, LaLuO₃ and a bismuth borate.", "electronic_dielectric_constant": 4.87, "static_dielectric_constant": 21.8, "mean_born_charges_e": {"Hf": 5.37, "O": -2.5, "Ta": 6.49, "Te": 4.57, "Ti": 5.02}}, "run_times": ["r²SCAN+rVV10 relaxation, perturbation theory with a field and Allen–Feldman sums in our DFT code (100 atoms): 693 s on 16 vCPUs (AMD EPYC)."]}